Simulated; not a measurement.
{"formula": "La5Au2Zn", "space_group": "I4/mcm", "property": "magnetic moments under pressure", "method": {"name": "r²SCAN, from cells of slightly less and more volume with the shape and atoms relaxed, at 0 K", "program": "dft", "known_error": "In our tests of r²SCAN on three strongly magnetic metals, the net moment's fall with pressure was within 12% of the measured one in two of them, but three times too small in YFe₂, and in 29 crystals whose d ln m/d ln V was 1 or more, another meta-GGA found no magnetic order in half, and typically differed by a factor of two in the rest."}, "notes": ["The values leave out spin–orbit coupling."], "caution": "The crystal's structure or ground state is in some doubt; see the notes after the results.", "values": {"log_moment_slope_with_log_volume": 5.51, "hydrostatic_bulk_modulus_GPa": 37.2}, "structure": {"cell": {"a": 8.52, "c": 12.991}, "sites": [["La", "4c", 0, 0, 0], ["La", "16l", 0.1604, 0.6604, 0.1491], ["Au", "8h", 0.369, 0.869, 0], ["Zn", "4a", 0, 0, 0.25]], "relaxed_in": "r²SCAN", "starting_structure": "a guess, made by putting other elements into a known structure and scaling its cell"}, "ground_state": {"method": "r²SCAN", "program": "dft", "energy_above_hull_meV_per_atom": 44, "magnetic_order": "ferromagnetic", "kind_of_order_is_decided_in_this_method": false}, "notes_on_the_results": {"notes": ["With 2% less and more volume (steps of 0.02 in ln V), and the shape and atoms relaxed, in the same magnetic order, the pressure changes by +0.75 and −0.74 GPa, which is a bulk modulus of 37.2 GPa. Each 1% of volume changes a by 0.13% and c by 0.74%.", "The integral of the spin density's size, which is 0.14 μB per atom, changes by −11.49% when squeezed and by +10.55% when stretched, so d ln m/d ln V is 5.51. The net moment changes by −0.067 and +0.042 μB per formula unit.", "The remaining notes are on the crystal's structure and ground state.", "The crystal's relaxation moved far from the starting structure.", "The magnetic order is undecided, since a rougher run with opposed spins, which are slight within the atomic spheres, ended near or below parallel spins and wasn't followed up. DFT often gives a metal weak moments that the real one lacks, so this one's may not be real."]}, "run_times": {"this_property": ["r²SCAN relaxation in a fixed cell, 7 runs (16 atoms, 200 k-points, spin-polarised): from 80 s to 2.8 min (both of those: 3 steps) on 16 vCPUs (Intel Xeon), summing to 14 min."]}}